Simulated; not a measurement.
{"formula": "Mn2SiO5", "space_group": "Pnnm", "property": "band gap and magnetic moments under pressure", "method": {"name": "r²SCAN+U (U = 1.7 eV on Mn), from cells of slightly less and more volume with the shape and atoms relaxed, at 0 K", "program": "dft", "known_error": "In our tests of r²SCAN on nine mostly stiff crystals without moments, the gap's dE/d ln V was on average 1.0 eV from the measured one and its dE/dP 7 meV per GPa, though a soft crystal's error per GPa can be many times that, and those tests say nothing of a magnet's slopes."}, "notes": ["The remaining notes are on the crystal's structure and ground state.", "In our tests on oxides, the gap in r²SCAN with a U missed measured ones by 0.5 eV on average, and was about as often too wide as too narrow.", "r²SCAN+U can choose the wrong magnetic order, or give one to a crystal that really has none."], "caution": "Some of these results are doubtful; see the notes after them.", "values": {"gap_slope_with_pressure_meV_per_GPa": null, "gap_slope_with_log_volume_eV": null, "least_direct_gap_slope_with_log_volume_eV": null, "log_moment_slope_with_log_volume": 0.17, "hydrostatic_bulk_modulus_GPa": 125}, "structure": {"cell": {"a": 8.061, "b": 8.356, "c": 5.78}, "sites": [["Mn", "4e", 0, 0, 0.2463], ["Mn", "4g", 0.3609, 0.1213, 0], ["Si", "4g", 0.257, 0.7505, 0], ["O", "4g", 0.1335, 0.0781, 0], ["O", "4g", 0.3627, 0.5802, 0], ["O", "4g", 0.403, 0.8887, 0], ["O", "8h", 0.1472, 0.7674, 0.2317]], "relaxed_in": "r²SCAN+U (U = 1.7 eV on Mn)", "starting_structure": "a calculated one from the Alexandria database"}, "ground_state": {"method": "r²SCAN+U", "program": "dft", "energy_above_hull_meV_per_atom": 34, "band_gap_eV": 1.37, "magnetic_order": "antiferromagnetic", "kind_of_order_is_decided_in_this_method": false}, "notes_on_the_results": {"notes": ["With 2% less and more volume (steps of 0.02 in ln V), and the shape and atoms relaxed, in the same magnetic order, the pressure changes by +2.62 and −2.37 GPa, which is a bulk modulus of 125 GPa. Each 1% of volume changes a by 0.30%, b by 0.45% and c by 0.25%.", "The r²SCAN+U gap changes by −13 meV when squeezed and by +4 meV when stretched. Those make no single slope. The squeezed side alone gives a dE/d ln V of 0.67 eV and the stretched side 0.20, and neither counts as a result.", "The least direct gap changes by +6 meV when squeezed and by −14 meV when stretched. Those make no single slope. The squeezed side alone gives a dE/d ln V of −0.28 eV and the stretched side −0.70, and neither counts as a result.", "The integral of the spin density's size, which is 1.01 μB per atom, changes by −0.33% when squeezed and by +0.34% when stretched, so d ln m/d ln V is 0.17.", "Its elastic constants didn't settle whether the structure is mechanically stable, and these results are for it with its symmetry kept.", "The remaining notes are on the crystal's structure and ground state.", "The magnetic order is undecided, since the lowest states are too close to rank with confidence.", "The gap depends on the order: in r²SCAN+U and on the same k-points, another state, with a net moment of 2.0 μB per formula unit, has a gap that is 0.29 eV narrower.", "In its magnetic order, a distortion strains the crystal by up to 0.2% and shifts atoms by up to 0.01 Å, which is averaged out in the structure that is given."]}, "run_times": {"this_property": ["r²SCAN+U relaxation in a fixed cell, 9 runs (32 atoms, 112 k-points, spin-polarised): from 53 s (2 steps) to 4.5 min (4 steps) on 16 vCPUs, summing to 23 min.", "r²SCAN+U single point with band energies, 3 runs (32 atoms, 112 k-points, spin-polarised): from 50 s (bands at 58 k-points) to 94 s (bands at 38 k-points) on 16 vCPUs, summing to 3.9 min.", "Together these used 7.1 vCPU-hours."]}}